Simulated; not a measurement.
{"film": "amorphous In–Ga oxide (In:Ga = 2:1)", "defect": "one added H", "method": "Plane-wave PAW DFT in VASP 6.6.1, with the potentials In_d, Ga_d_GW, Zn, O and H, at 450 eV, in a periodic amorphous cell of about 72 metal atoms, made self-consistent at the one k-point (¼, ¼, ¼). Each run begins with a rough one in PBEsol, which in a charged cell gives a BRMIX warning, as it starts from neutral atoms. Every run is a single point at a structure that r²SCAN relaxed in our DFT code, in a cell that a learned potential had quenched. A defect's structure is a minimum from a search about one site. It needn't be the lowest there, nor its charge the stable one. The cell has one defect for about 100 O, and a uniform background cancels any charge. Its O are matched to the perfect film's by the least movement, which also names any vacant site, and a distance from the defect is from the nearest of that site and its H. The O K edge is the absorption of X-rays by one O's 1s electron, in the dipole approximation, as the mean of three polarisations. The cell is made self-consistent, without spin, with a whole 1s electron or half of one taken from that O and from the cell, in the meta-GGA r²SCAN or LAK. With that density held, the empty levels are found at four special k-points. A line's energy is its level, plus the cost in total energy of the whole hole in the same functional, plus one constant for each method, which puts crystalline ZnO's highest peak at 537.6 eV, the median of seven published spectra, which span 1.1 eV. Lines are Gaussians, 1 eV wide at half height, and there are no vibrations or excitations of a second electron. Everything is for 528 to 548 eV. The edge is where the cross-section first reaches 0.25 Mb, the mean energy is weighted by it, and a peak is a maximum that stands out by 3% of the highest. An initial-state shift is the depth of r²SCAN's 1s level with no hole, less the mean in the perfect cell. For that, the levels of the half of the atoms that lie furthest from the defect are aligned with the perfect cell's. The O is the hydroxyl's, or at a vacancy the one within 4 Å whose level the vacancy changes most, up or down. It's compared with the O at the same site of the perfect film. A film's spectrum would be the mean over all its O. The initial-state shifts aren't corrected for the charged defect's periodic images or background. In, Ga and Zn count as bonded to O within 2.65, 2.35 and 2.5 Å, and to H within 2.45, 2.2 and 2.25, and H to O within 1.3.", "film's_making": "The film is modelled by 8 cubic, periodic and stoichiometric cells of 180 atoms, with no surface and no hydrogen of their own. A learned potential cooled each from a melt, at 10 K/ps from 1,900 to 700 K, at no pressure. r²SCAN relaxed the cells to zero pressure, though a cube keeps a shear stress of about 1 GPa, and aged them: it put a vacancy (neutral, and +2) or a proton at each O, or a hydride beside each metal atom, relaxed, undid that and relaxed again, and kept any form that was over 0.04 eV lower with no O–O or metal–metal bond. A wider search can still find lower ones. A sputtered or ALD film isn't made so, and its structure may differ.", "known_errors": "At three sites in r²SCAN with a whole hole, a 3×3×3 mesh in place of the four k-points changed the cross-section by 1% on average, and moved the edge and peaks by at most 0.1 eV, though a faint peak can come or go. No larger cell was tried, and no second code has repeated a spectrum.", "lab_check": "Six measured peaks of crystalline β-Ga₂O₃, In₂O₃ and Mg(OH)₂ were compared with our nearest ones. On the scale that we had fixed beforehand, from the highest peaks of ZnO and MgO, r²SCAN's with a whole hole were 1.0 eV off on average, or 30% of the peaks' spacing, which misses our bar of 15%. That matched different peaks of MgO, so after seeing the spectra we set the scale here on ZnO alone. On it the miss is 0.5 eV (15%) with a whole hole in either functional, which is no fresh test. Half a hole does as well on the oxides, but gives no separate first peak in the hydroxide. The heights weren't checked, and we found no measured spectrum of a film like these or of a defect.", "series": "O K edges: added H atoms in amorphous In–Ga oxide (In:Ga = 2:1)", "cell": {"name": "cell 4, site 80", "atoms_with_no_defect": "In48 Ga24 O108", "side_Å": 13.19, "film's_density_g/cm³": 6.44}, "charge": "+1", "hydrogen_is": "a hydroxyl", "atoms_within_4_Å_of_the_defect_or_described_below,_by_their_numbers_in_this_cell,_xyz_in_Å": "H 180: 0.00 0.00 0.00; O 82: 0.60 -0.65 -0.40; O 84: -0.13 -0.86 2.25; O 80: -0.81 1.87 1.57; In 16: 1.81 0.57 -1.81; Ga 51: 1.37 -1.81 1.33; In 37: -1.06 -2.34 -0.93; In 17: 0.91 1.02 2.39; O 164: -2.62 -1.30 0.17; O 148: -0.01 1.18 -2.71; O 113: 2.05 2.04 0.80; O 133: 2.57 -0.34 1.83; O 155: 0.14 -3.19 0.65; O 110: -1.96 -1.26 -2.49; In 14: -2.52 -0.92 2.28; Ga 65: -0.69 3.51 0.70; O 130: -0.48 3.47 -1.11; O 87: 3.59 -0.11 -0.93; O 143: 0.63 -2.99 -2.11; Ga 67: -1.14 -0.01 -3.56; In 23: -3.77 0.50 -0.24; O 178: 2.80 -2.77 0.53", "O": "atom 82", "is": "a hydroxyl's O", "neighbours_(and_how_many_O_each_metal_has)": "In at 2.22 Å (5 O), Ga at 2.22 Å (6 O), In at 2.43 Å (6 O); H at 0.971 Å", "from_the_defect_Å": 0.97, "in_the_perfect_film": "Ga at 1.92 Å (5 O), In at 2.09 Å (5 O), In at 2.18 Å (6 O)", "moved_from_there_Å": 0.27, "initial-state_shift_in_r²SCAN_eV": 0.95, "of_which_the_change_from_the_perfect_film_eV": 1.4, "absorption_in_the_perfect_film": {"cross-section_in_Mb_at_every_0.5_eV_from_528_eV": {"r²SCAN, whole hole": "0.00 0.00 0.00 0.00 0.01 0.04 0.13 0.28 0.47 0.61 0.70 0.74 0.78 0.74 0.69 0.70 0.67 0.68 0.70 0.73 0.84 0.97 0.99 0.80 0.60 0.48 0.39 0.35 0.34 0.36 0.36 0.33 0.27 0.25 0.26 0.29 0.30 0.30 0.32 0.34 0.37", "r²SCAN, half a hole": "0.00 0.00 0.00 0.01 0.03 0.08 0.17 0.31 0.49 0.61 0.68 0.76 0.76 0.75 0.78 0.72 0.69 0.73 0.75 0.81 0.97 1.20 1.24 1.08 0.88 0.69 0.56 0.49 0.47 0.47 0.44 0.37 0.32 0.31 0.33 0.34 0.33 0.33 0.35 0.38 0.39", "LAK, whole hole": "0.00 0.00 0.00 0.00 0.01 0.04 0.14 0.29 0.46 0.60 0.69 0.74 0.79 0.76 0.71 0.70 0.64 0.64 0.66 0.69 0.79 0.91 0.95 0.77 0.59 0.48 0.39 0.35 0.33 0.35 0.35 0.32 0.28 0.25 0.26 0.28 0.30 0.30 0.32 0.34 0.36"}, "peaks_in_eV_(and_Mb)": {"r²SCAN, whole hole": "534.1 (0.78), 538.8 (1.01)", "r²SCAN, half a hole": "535.0 (0.78), 538.8 (1.26)", "LAK, whole hole": "534.1 (0.79), 538.8 (0.96)"}, "edge_eV": {"r²SCAN, whole hole": 531.41, "r²SCAN, half a hole": 531.31, "LAK, whole hole": 531.39}, "mean_energy_eV": {"r²SCAN, whole hole": 538.3, "r²SCAN, half a hole": 538.53, "LAK, whole hole": 538.28}}, "absorption_with_the_defect": {"cross-section_in_Mb_at_every_0.5_eV_from_528_eV": {"r²SCAN, whole hole": "0.00 0.00 0.00 0.00 0.00 0.00 0.00 0.00 0.02 0.08 0.20 0.38 0.63 1.02 1.43 1.52 1.28 0.94 0.77 0.80 0.77 0.72 0.67 0.66 0.67 0.66 0.64 0.53 0.45 0.44 0.43 0.41 0.40 0.37 0.35 0.35 0.34 0.33 0.33 0.36 0.37", "r²SCAN, half a hole": "0.00 0.00 0.00 0.00 0.00 0.00 0.00 0.01 0.02 0.08 0.17 0.32 0.48 0.59 0.67 0.90 1.21 1.26 1.13 1.02 0.97 0.96 0.93 0.94 0.95 0.93 0.78 0.65 0.62 0.60 0.56 0.53 0.49 0.43 0.42 0.41 0.40 0.39 0.41 0.42 0.39", "LAK, whole hole": "0.00 0.00 0.00 0.00 0.00 0.00 0.00 0.00 0.02 0.09 0.22 0.39 0.68 1.14 1.49 1.44 1.17 0.91 0.75 0.75 0.73 0.68 0.64 0.61 0.63 0.62 0.63 0.56 0.47 0.43 0.42 0.40 0.39 0.37 0.34 0.34 0.34 0.33 0.32 0.35 0.36"}, "peaks_in_eV_(and_Mb)": {"r²SCAN, whole hole": "535.3 (1.54)", "r²SCAN, half a hole": "536.3 (1.28)", "LAK, whole hole": "535.1 (1.52)"}, "edge_eV": {"r²SCAN, whole hole": 533.16, "r²SCAN, half a hole": 533.28, "LAK, whole hole": 533.1}, "mean_energy_eV": {"r²SCAN, whole hole": 538.95, "r²SCAN, half a hole": 539.6, "LAK, whole hole": 538.9}}, "change_from_the_perfect_film_eV": {"edge": {"r²SCAN, whole hole": 1.75, "r²SCAN, half a hole": 1.98, "LAK, whole hole": 1.71}, "mean energy": {"r²SCAN, whole hole": 0.65, "r²SCAN, half a hole": 1.07, "LAK, whole hole": 0.62}}, "run_times": ["r²SCAN ground state, with core levels and field gradients, in VASP, 2 runs (180 to 181 atoms): 623 to 1,107 s each on 16 vCPUs (AMD EPYC, Intel Xeon).", "r²SCAN single point with a core hole, and its absorption at that density, in VASP, 2 runs (180 to 181 atoms): 2,442 to 3,101 s each on 16 vCPUs (AMD EPYC, Intel Xeon).", "r²SCAN single point with half a core hole, and its absorption at that density, in VASP, 2 runs (180 to 181 atoms): 2,501 to 2,876 s each on 16 vCPUs (AMD EPYC).", "LAK single point with a core hole, and its absorption at that density, in VASP, 2 runs (180 to 181 atoms): 2,717 to 2,822 s each on 16 vCPUs (AMD EPYC, Intel Xeon).", "LAK ground state, with core levels and field gradients, in VASP, 2 runs (180 to 181 atoms): 707 to 1,088 s each on 16 vCPUs (AMD EPYC, Intel Xeon)."]}